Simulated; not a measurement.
{"material": "amorphous Si₈₄Mg₁₆ oxide", "family": "silicate glasses and oxynitrides", "design": {"base": "Si", "second": "Mg", "second_percent": 16, "third": null, "third_percent": 0, "fourth": null, "fourth_percent": 0, "nitrogen": 0}, "nominal_atomic_percent": {"Mg": 5.63, "O": 64.79, "Si": 29.58}, "method": "One cell of this glass, which learned potentials quenched from the melt and DFT then relaxed. One cell's values scatter about the glass's. Springs kept the hot anions from pairing. So fast a quench leaves more disorder than a real glass has, and the composition may really crystallise or unmix. VASP then calculated the cells in r²SCAN+rVV10 at one k-point, without spin. A cell counts as relaxed if no force is over 0.15 eV/Å. A learned potential proposes how the ions follow a strain or a field, and directions in which it slides are pinned. That can leave one cell's modulus a fifth too high. The moduli are Voigt's averages, an upper bound. Neighbours are counted within 1.32 times the cation's usual distance to its three nearest anions, and their means are over the cations. The mean bond length averages each kind of bond's median. The formation energy is from the elements' crystals and molecules, whose runs had their own cutoff and k-meshes, with no correction. The electrons' responses are plain r²SCAN's. The spectrum is of independent electrons on a finer mesh, with the empty bands raised by HSE06's shift. Tauc's line is fitted where α is 30,000 to 200,000 per cm, and no gap is given where it ends well below the cells' lowest transitions. The index is at 633 nm, from ε∞ in a finite field, with that spectrum's dispersion.", "check_against_measurements": {"summary": "Against measurements on dense films and bulk glasses of oxides and oxynitrides, this method's mean error, and its root-mean-square error in a change, were: density 1% low and 5% (45 cases); Young's modulus 18% low and 21% (29 cases); index 1% high and 3% (34 cases); dielectric constant κ 3% low and 37% (76 cases); Tauc gap 13% low and 23% (31 cases, and 1 with no value). Over amorphous materials of all sorts, they were 1% high and 2% for 50 bond lengths, and 1% high and 13% for 53 coordination numbers. No formation energy or thermal conductivity was compared.", "properties": {"density": {"bar": "met", "least_change_taken_as_resolved": "12%"}, "Young's modulus": {"bar": "missed, with an error in a change of 21% (23% among films), against a bar of 11% and 64% for predicting no change", "least_change_taken_as_resolved": "26%"}, "refractive index": {"bar": "missed, with an error in a change of 4.1% among films, against a bar of 3.5% and 19% for predicting no change", "least_change_taken_as_resolved": "7%"}, "dielectric constant κ": {"bar": "missed, with an error in a change of 37% (45% among films), against a bar of 15% and 90% for predicting no change", "least_change_taken_as_resolved": "45%"}, "Tauc gap": {"bar": "missed, with an error in a change of 23%, against a bar of 9% and 39% for predicting no change", "least_change_taken_as_resolved": "26%"}, "mean bond length": {"bar": "missed, with an error in a change of 2.7% among films, against a bar of 2% and 22% for predicting no change", "least_change_taken_as_resolved": "4%"}, "mean coordination number": {"bar": "missed, with an error in a change of 13% (15% among films), against a bar of 10% and 69% for predicting no change", "least_change_taken_as_resolved": "17%"}}}, "atoms_in_the_cell": {"Mg": 6, "O": 64, "Si": 29}, "density_g_per_cm3": 2.312, "youngs_modulus_gpa": 65.991, "mean_coordination": 4.057, "mean_bond_length_angstrom": 1.693, "formation_energy_ev_per_atom": -2.954, "bulk_modulus_gpa": 38.204, "shear_modulus_gpa": 27.221, "failures": [], "structure_from_the_learned_potential": {"cubic_cell_side_angstrom": 11.281, "positions_angstrom": {"Mg": [[0.187, 0.28, 9.749], [10.522, 2.885, 8.818], [7.301, 10.817, 6.6], [6.866, 4.631, 4.738], [9.687, 8.965, 8.2], [7.457, 8.092, 5.881]], "O": [[8.57, 10.41, 2.63], [8.563, 1.098, 6.433], [10.701, 1.938, 10.658], [3.133, 9.399, 7.483], [3.609, 6.827, 8.184], [6.339, 2.099, 7.692], [6.751, 7.509, 0.73], [7.349, 3.259, 2.988], [7.695, 3.516, 5.934], [8.589, 10.598, 8.133], [1.71, 5.796, 10.262], [3.782, 8.796, 2.409], [7.436, 8.652, 9.673], [2.877, 4.596, 5.468], [10.762, 9.627, 9.807], [3.219, 6.524, 3.686], [1.907, 0.769, 9.076], [7.956, 5.476, 1.909], [5.146, 4.717, 3.93], [9.885, 8.262, 3.52], [0.535, 3.614, 4.822], [4.049, 9.269, 4.973], [7.942, 5.678, 10.603], [0.811, 3.867, 0.549], [10.2, 4.457, 10.177], [6.404, 9.221, 7.162], [6.002, 9.925, 3.179], [0.439, 8.384, 5.355], [10.651, 10.582, 4.309], [8.754, 5.467, 8.141], [9.523, 4.356, 3.723], [2.733, 6.955, 1.042], [5.137, 2.811, 1.479], [5.654, 5.16, 0.523], [5.349, 1.907, 4.063], [1.752, 2.574, 6.917], [9.146, 7.692, 6.907], [2.372, 8.316, 9.915], [5.667, 3.144, 10.116], [10.648, 10.287, 6.829], [6.934, 10.065, 0.642], [9.992, 7.142, 9.667], [8.716, 2.875, 8.394], [0.415, 7.782, 0.26], [7.721, 6.186, 5.574], [3.863, 2.35, 8.419], [9.506, 3.392, 1.285], [4.871, 8.844, 9.328], [10.237, 5.293, 6.095], [6.754, 0.927, 2.07], [3.382, 3.934, 11.159], [1.515, 3.388, 9.301], [1.282, 8.149, 2.907], [8.177, 9.722, 5.096], [1.765, 10.617, 5.621], [3.747, 0.013, 3.348], [2.725, 2.165, 4.507], [4.757, 6.311, 5.925], [5.134, 4.536, 7.904], [0.148, 6.098, 3.928], [10.745, 1.132, 8.113], [4.107, 0.345, 5.934], [9.138, 8.592, 0.38], [6.196, 6.892, 8.11]], "Si": [[3.967, 1.16, 4.488], [4.404, 9.813, 3.465], [6.249, 8.46, 8.57], [4.906, 6.079, 7.523], [8.94, 6.106, 6.658], [0.091, 7.701, 3.907], [10.611, 3.335, 0.115], [7.863, 2.54, 7.13], [6.088, 2.266, 2.656], [5.298, 3.029, 8.527], [3.271, 10.198, 6.084], [3.448, 8.364, 8.708], [9.655, 0.266, 7.4], [2.752, 7.556, 2.547], [9.282, 9.752, 3.917], [7.05, 10.647, 2.149], [1.983, 3.246, 5.464], [8.634, 4.098, 2.427], [4.957, 3.741, 0.167], [10.762, 4.816, 4.651], [1.89, 4.238, 10.656], [7.052, 5.93, 0.636], [9.22, 5.676, 9.645], [4.009, 5.497, 4.685], [2.272, 2.15, 8.427], [1.841, 7.22, 11.004], [0.286, 9.996, 5.526], [7.557, 8.722, 0.023], [10.436, 8.348, 10.726]]}}, "structure_relaxed_by_dft": {"cubic_cell_side_angstrom": 11.254, "positions_angstrom": {"Mg": [[0.181, 0.272, 9.74], [10.519, 2.884, 8.793], [7.272, 10.814, 6.59], [6.822, 4.632, 4.731], [9.646, 8.945, 8.187], [7.435, 8.091, 5.835]], "O": [[8.571, 10.386, 2.605], [8.558, 1.109, 6.402], [10.667, 1.935, 10.63], [3.132, 9.365, 7.467], [3.603, 6.799, 8.175], [6.337, 2.083, 7.669], [6.708, 7.511, 0.723], [7.318, 3.281, 2.991], [7.68, 3.524, 5.917], [8.566, 10.588, 8.116], [1.698, 5.773, 10.217], [3.78, 8.768, 2.391], [7.434, 8.632, 9.637], [2.863, 4.581, 5.474], [10.727, 9.602, 9.789], [3.195, 6.514, 3.69], [1.912, 0.729, 9.062], [7.931, 5.498, 1.919], [5.112, 4.694, 3.907], [9.858, 8.235, 3.526], [0.525, 3.589, 4.825], [4.061, 9.24, 4.958], [7.914, 5.668, 10.582], [0.793, 3.867, 0.554], [10.173, 4.452, 10.14], [6.385, 9.205, 7.134], [6.005, 9.899, 3.154], [0.452, 8.357, 5.351], [10.648, 10.559, 4.286], [8.706, 5.456, 8.109], [9.508, 4.351, 3.712], [2.721, 6.911, 1.041], [5.107, 2.793, 1.484], [5.633, 5.147, 0.53], [5.351, 1.901, 4.077], [1.751, 2.55, 6.909], [9.104, 7.688, 6.885], [2.363, 8.293, 9.902], [5.661, 3.13, 10.101], [10.623, 10.262, 6.81], [6.925, 10.072, 0.615], [9.96, 7.125, 9.632], [8.709, 2.876, 8.372], [0.401, 7.739, 0.269], [7.695, 6.182, 5.535], [3.862, 2.323, 8.403], [9.45, 3.402, 1.268], [4.866, 8.819, 9.316], [10.213, 5.295, 6.084], [6.76, 0.945, 2.079], [3.367, 3.918, 11.137], [1.51, 3.354, 9.283], [1.277, 8.149, 2.893], [8.161, 9.729, 5.081], [1.777, 10.592, 5.606], [3.743, 0.01, 3.34], [2.723, 2.155, 4.5], [4.753, 6.287, 5.909], [5.123, 4.512, 7.888], [0.166, 6.077, 3.915], [10.735, 1.134, 8.091], [4.12, 0.338, 5.93], [9.107, 8.549, 0.39], [6.189, 6.87, 8.094]], "Si": [[3.967, 1.152, 4.485], [4.41, 9.784, 3.444], [6.24, 8.442, 8.543], [4.899, 6.057, 7.508], [8.905, 6.102, 6.633], [0.099, 7.681, 3.901], [10.567, 3.332, 0.112], [7.857, 2.539, 7.106], [6.071, 2.272, 2.664], [5.294, 3.007, 8.51], [3.279, 10.164, 6.073], [3.442, 8.338, 8.699], [9.639, 0.273, 7.378], [2.742, 7.536, 2.538], [9.269, 9.737, 3.903], [7.051, 10.636, 2.129], [1.975, 3.228, 5.461], [8.604, 4.112, 2.426], [4.941, 3.726, 0.174], [10.741, 4.805, 4.646], [1.877, 4.22, 10.631], [7.023, 5.934, 0.639], [9.181, 5.662, 9.61], [3.984, 5.48, 4.676], [2.273, 2.112, 8.414], [1.829, 7.188, 10.978], [0.296, 9.972, 5.515], [7.534, 8.712, 0.014], [10.405, 8.32, 10.704]]}}, "run_times": ["melt and quench on the learned potential PET-MAD-S 1.6 (with VASP's single points, to correct its pressure), 4 runs (99 to 102 atoms): 4,656 to 7,473 s each on 4 vCPUs (AMD EPYC).", "r²SCAN+rVV10 relaxation in VASP, 6 runs (99 to 102 atoms): 273 to 604 s each on 16 vCPUs (AMD EPYC, Intel Xeon).", "r²SCAN response to a field in VASP, 4 runs (99 to 102 atoms): 1,026 to 1,936 s each on 16 vCPUs (AMD EPYC).", "r²SCAN+rVV10 force constants in VASP, 4 runs (99 to 102 atoms): 601 to 747 s each on 16 vCPUs (AMD EPYC, Intel Xeon).", "r²SCAN+rVV10 elastic constants in VASP, 6 runs (99 to 102 atoms): 691 to 1,237 s each on 16 vCPUs (AMD EPYC, Intel Xeon).", "HSE06 levels in VASP, 4 runs (99 to 102 atoms): 133 to 196 s each on 16 vCPUs (AMD EPYC, Intel Xeon).", "r²SCAN optical spectrum in VASP, 4 runs (99 to 102 atoms): 618 to 962 s each on 16 vCPUs (AMD EPYC).", "melt and quench on the learned potential PET-MAD-S 1.6, 2 runs (100 atoms): 2,757 to 2,894 s each on 4 vCPUs (Intel Xeon).", "r²SCAN response to a field in VASP (again, by damped steps, as the Born charges had missed their sum rule), 2 runs (99 to 102 atoms): 1,945 to 2,144 s each on 16 vCPUs (AMD EPYC)."]}